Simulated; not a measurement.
{"formula": "CdSe", "space_group": "P6_3mc", "property": "second-order optical susceptibility", "method": {"name": "r²SCAN perturbation theory to third order, for the electrons at low frequency with the ions held, on the structure from r²SCAN+rVV10", "program": "The DFT code, with our own scripts for the figures over directions", "known_error": "The error of these figures isn't known, since our tests against measurement counted no such run."}, "notes": ["The response has local fields but no excitons, and keeps r²SCAN's own gap, which is about 1.1 eV on its k-mesh, though a mesh can miss the band edges.", "The remaining notes are on the crystal's structure and ground state.", "A crystal with this formula and space group has been made, but this one began from another, predicted structure, and needn't have the same arrangement of atoms."], "caution": "Some of these results are doubtful; see the notes after them.", "values": {"powder_d_pm_per_V": null, "largest_d_with_pump_and_harmonic_polarised_alike_pm_per_V": null}, "structure": {"cell": {"a": 4.316, "c": 14.088}, "sites": [["Cd", "2a", 0, 0, 0], ["Cd", "2b", "1/3", "2/3", 0.2502], ["Se", "2a", 0, 0, 0.1876], ["Se", "2b", "1/3", "2/3", 0.4379]], "relaxed_in": "r²SCAN+rVV10", "starting_structure": "a calculated one from the Open Quantum Materials Database"}, "ground_state": {"method": "r²SCAN+rVV10", "program": "dft", "energy_above_hull_meV_per_atom": 0, "magnetic_order": "none"}, "notes_on_the_results": {"notes": ["This run failed a check, so its figures are only in these notes, as calculated, and aren't given as values. The program's own bound on the numerical error of its third-order response, in r²SCAN, stayed over a quarter of the largest entry on the meshes that were tried.", "d = χ⁽²⁾/2 in pm/V, with x along a and z along c: d₃₃ = +34.1, d₃₁ = −16.7, and symmetry gives the rest.", "Kurtz and Perry's root mean square over orientations, as for a powder, is 18.4 pm/V. With the pump and its harmonic polarised alike, d reaches 34.1 pm/V, along c.", "The electrons' refractive index at low frequency is 2.529 for light polarised across c and 2.540 along it. Miller's ratio, the powder's d over the cube of the mean susceptibility of 5.41, is 0.116 pm/V.", "The k-points, the basis and the real-space grids leave an error of up to about 100% of the largest entry of χ⁽²⁾. That is the program's own bound, whose part from the k-points was 2 to 25 times the true error in our tests.", "The remaining notes are on the crystal's structure and ground state.", "At its size, the gap in r²SCAN+rVV10 is typically 20 to 40% too narrow, by our tests, and can be under half the real one."]}, "run_times": {"this_property": ["r²SCAN DFPT Raman tensors and χ⁽²⁾ with their ground state, 2 runs (8 atoms, 400-point k-mesh for the field's response in a reduced basis): 18 min (72 k-points) and 29 min (147 k-points) on 16 vCPUs."]}}